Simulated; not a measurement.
{"formula": "Sc6IrSe2", "space_group": "P-62m", "property": "relaxed structure and formation energy", "method": {"name": "r²SCAN", "program": "dft", "known_error": "On compounds other than oxides and halides in our tests, it missed measured formation enthalpies by 0.06 eV per atom and volumes by 1.6% on average. Its competing phases and elements may have used any of our builds. Put on one zero, their energies agreed within 0.13 meV per atom in nine of ten, but about one magnetic run in fifty ended in another state."}, "notes": ["A learned potential took the relaxation's first steps, and DFT finished it. No distortion of lower symmetry was looked for, except any that an order of spins or orbitals brings, so the crystal may be unstable against one.", "The values with spin–orbit coupling rest on a further run, with no atom moved. All the others leave it out.", "The hull is built from a list of measured and predicted phases of these elements, in the same method. Most of those were relaxed by a learned potential and then loosely by DFT, which in a few left the potential's cell as it was.", "In our tests the cohesive energies of 22 transition metals missed by 0.4 eV per atom on average, and a compound carries its elements' errors in proportion.", "The states at the Fermi level are averaged over about 0.1 eV.", "A label such as Sc1 counts that element's sites, in the structure's order.", "The formation energy is relative to hcp Sc (ferromagnetic in r²SCAN, unlike the real metal; the moments lower that metal by about 40 meV per Sc atom), fcc Ir and trigonal Se.", "Our list of phases has no other structure of this formula, so none was compared."], "values": {"formation_energy_eV_per_atom": -1.031, "energy_above_hull_meV_per_atom": 96, "cohesive_energy_eV_per_atom": 5.07, "band_gap_eV": 0.0, "states_at_fermi_level_per_eV_per_atom": 0.93, "unenhanced_sommerfeld_coefficient_mJ_per_K2_per_mol_of_atoms": 2.2, "density_g_per_cm3": 5.7, "volume_Å3_per_atom": 20.07, "magnetic_order": "none", "formation_energy_with_spin_orbit_eV_per_atom": -1.029, "band_gap_with_spin_orbit_eV": 0.0, "states_at_fermi_level_with_spin_orbit_per_eV_per_atom": 0.94, "dimensions_of_bonding": 3, "is_polar": false, "nearest_neighbours_Å": {"Sc–Ir": 2.65, "Sc–Se": 2.84}, "neighbours": {"Sc1": "4 Se at 2.96 Å, 1 Ir at 2.96 Å and 6 Sc (4 at 3.20 and 2 at 3.22 Å)", "Sc2": "2 Ir at 2.65 Å, 2 Se at 2.84 Å and 8 Sc (4 at 3.20, 2 at 3.22 and 2 at 3.25 Å)", "Ir": "9 Sc (6 at 2.65 and 3 at 2.96 Å) [tricapped trigonal prism]", "Se": "9 Sc (3 at 2.84 and 6 at 2.96 Å)"}, "shortest_distances_of_other_pairs_Å": {"Ir–Ir": 3.75}, "lowest_mixture_of_other_formulas": [{"formula": "ScSe", "space_group": "P6_3/mmc", "share_of_atoms": 0.444, "formation_energy_eV_per_atom": -1.836, "structure_is_by_analogy": true}, {"formula": "Sc11Ir4", "space_group": "Fm-3m", "share_of_atoms": 0.417, "formation_energy_eV_per_atom": -0.746, "structure_is_from": "the Materials Project"}, {"formula": "Sc", "share_of_atoms": 0.139}], "energy_above_that_mixture_meV_per_atom": 96}, "structure": {"cell": {"a": 7.46, "c": 3.748}, "sites": [["Sc", "3f", 0.397, 0, 0], ["Sc", "3g", 0.7488, 0, 0.5], ["Ir", "1a", 0, 0, 0], ["Se", "2d", "1/3", "2/3", 0.5]], "relaxed_in": "r²SCAN", "before_relaxation": {"source": "a calculated one from the Open Quantum Materials Database", "space_group": "P-62m", "cell": {"a": 7.461, "c": 3.711}, "sites": [["Sc", "3f", 0.3989, 0, 0], ["Sc", "3g", 0.7473, 0, 0.5], ["Ir", "1a", 0, 0, 0], ["Se", "2d", "1/3", "2/3", 0.5]]}}, "notes_on_the_results": {"notes": ["Through its 4 Se, Sc1 shares edges with 8 Sc, and corners with 16 Sc (Sc–Se–Sc 67 to 141°). Through its 2 Se, Sc2 shares edges with 2 Sc, and corners with 12 Sc (Sc–Se–Sc 67 to 141°). That count leaves out Ir.", "The ScSe in the mixture lies 33 meV per atom below a measured form, which is in space group Fm-3m (COD 1537916).", "No lower state came from starting with parallel or opposed spins. The first, coarse run had moments, which died in the relaxation."]}, "run_times": {"relaxation_and_ground_state": ["r²SCAN single point, 15 runs (9 atoms): from 11 s (250 k-points, light settings) to 53 s (250 k-points, spin-polarised, light settings) on 4 vCPUs (AMD EPYC), summing to 7.5 min.", "r²SCAN single point, 2 runs (18 atoms, spin-polarised, light settings): 19 s (5×5×5 k-mesh) and 76 s (180 k-points) on 16 vCPUs (AMD EPYC).", "r²SCAN relaxation, 3 runs (9 atoms): from 10 s (637 k-points, 4 steps) to 34 s (250 k-points, spin-polarised, 5 steps) on 16 vCPUs (AMD EPYC), summing to 70 s.", "r²SCAN single point with band energies (9 atoms, 297 k-points, bands at 132 k-points): 11 s on 16 vCPUs (AMD EPYC).", "r²SCAN single point with density of states (9 atoms, 128 k-points, 1,024-point k-mesh for the density of states): 19 s on 4 vCPUs (AMD EPYC).", "r²SCAN+SOC single point with density of states (9 atoms, 128 k-points, 1,024-point k-mesh for the density of states): 28 s on 16 vCPUs (AMD EPYC).", "Together these used 86 vCPU-minutes."]}}